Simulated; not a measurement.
{"formula": "KSmF4", "space_group": "Pnma", "property": "lattice thermal conductivity", "of": {"temperature_K": 600}, "method": {"name": "the phonons' Boltzmann equation with three-phonon, four-phonon and isotope scattering, and wave-like tunnelling between branches, on forces from r²SCAN", "program": "Our DFT code, phono3py 4.13 and FourPhonon 1.3, with our own scripts for the force constants", "known_error": "In our test of r²SCAN near 300 K on 7 crystals with such strongly damped phonons, it was typically a factor of 1.4 from the measured value, and mostly too low."}, "notes": ["The conductivity is a mean over directions, for the perfect lattice as it is at 0 K, whether or not that survives to this temperature.", "The force constants were fitted to the forces in 58 randomly displaced supercells, with Born charges found by perturbation theory in our DFT code with r²SCAN.", "The strongest bonds set the cubic forces' share, which says little of a loosely held atom.", "The carriers' medians are weighted by the heat that each mode carries, and that of the free path needn't be the product of the other two. These medians follow whichever modes still carry the heat, so more scattering can raise them.", "The carriers' speed along a direction is only its part that way, and the figures that name no direction are of the mean.", "Branches are counted from the lowest at each wavevector.", "The phonons' mesh has 273 wavevectors, and a listed mode's share of the heat is that of all its equivalent wavevectors together. The modes nearest Γ also stand for the longer waves that the mesh misses, so their shares, and those of the lowest frequencies, depend on the mesh.", "Tunnelling between branches is in the conductivity, and is left out of the shares of the heat and of the medians.", "The 4f levels of Sm, which scatter phonons and hold heat in a real crystal, are left out.", "An element's sites are numbered in the order in which the structure lists them.", "Wavevectors q are in the reciprocal axes of the conventional cell.", "Our tests of these vibrations against measurement had no crystal with a partly filled 4f shell in the core.", "The remaining notes are on the crystal's structure and ground state.", "Sm is calculated as trivalent, with its 4f electrons held in the core, so their moment and levels are left out. Its PAW file is pslibrary's, regenerated with an added f projector that was set by agreement with VASP.", "Sm's empty 4f level may really lie below the conduction band, and narrow the gap.", "The gap in r²SCAN is usually too narrow, unless a real 4f level lies inside it."], "caution": "Some of these results are doubtful; see the notes after them.", "values": {"conductivity_W_per_m_K": 1.6, "conductivity_by_axis_W_per_m_K": {"a": 1.5, "b": 2.2, "c": 1.1}, "isotopically_pure_conductivity_W_per_m_K": 1.6, "conductivity_in_100_nm_grains_W_per_m_K": 1.4, "conductivity_by_axis_within_one_100_nm_grain_W_per_m_K": {"a": 1.4, "b": 2.0, "c": 0.94}, "frequency_below_which_heat_is_carried_in_100_nm_grains_cm-1": {"50%": 60, "90%": 157}, "percent_of_heat_by_the_lowest_three_branches_in_100_nm_grains": 48, "lattice_thermal_diffusivity_mm2_per_s": 0.58, "isochoric_heat_capacity_MJ_per_m3_K": 2.76, "heat_carriers": {"median_free_path_nm": 6.5, "median_speed_km_per_s": 2.4, "median_lifetime_ps": 2.6, "percent_of_heat_capacity_that_carries_half_the_heat": 1.0}, "heat_carriers_along_the_best_direction": {"median_speed_km_per_s": 2.0, "median_lifetime_ps": 1.6, "percent_of_heat_capacity_that_carries_half_the_heat": 1.4}, "heat_carriers_along_the_worst_direction": {"median_speed_km_per_s": 1.8, "median_lifetime_ps": 5.5, "percent_of_heat_capacity_that_carries_half_the_heat": 0.18}, "frequency_below_which_heat_is_carried_cm-1": {"50%": 55, "90%": 147}, "percent_of_heat_by_frequency_cm-1": {"0 to 50": 45, "50 to 75": 19, "75 to 100": 13, "100 to 125": 8, "125 to 150": 6, "150 to 175": 2, "175 to 200": 1, "200 to 225": 1, "225 to 250": 1, "over 250": 5}, "percent_of_heat_by_branch": {"1": 19, "2": 17, "3": 16, "4": 8, "5": 10, "6": 4, "7 to 72": 25}, "modes_that_carry_the_most_heat": [{"branch": 3, "at": "q = (0, 1/13, 0)", "equivalent_wavevectors": 2, "frequency_cm-1": 37, "speed_km_per_s": 5.2, "lifetime_ps": 11, "percent_of_heat": 3.7}, {"branch": 3, "at": "q = (1/7, 0, 0)", "equivalent_wavevectors": 2, "frequency_cm-1": 37, "speed_km_per_s": 4.7, "lifetime_ps": 10, "percent_of_heat": 3.4}, {"branch": 3, "at": "q = (0, 0, 1/3)", "equivalent_wavevectors": 2, "frequency_cm-1": 29, "speed_km_per_s": 3.9, "lifetime_ps": 11, "percent_of_heat": 2.4}, {"branch": 2, "at": "q = (1/7, 1/13, 0)", "equivalent_wavevectors": 4, "frequency_cm-1": 28, "speed_km_per_s": 2.7, "lifetime_ps": 13, "percent_of_heat": 2.2}, {"branch": 5, "at": "q = (1/7, 0, 1/3)", "equivalent_wavevectors": 4, "frequency_cm-1": 48, "speed_km_per_s": 4.0, "lifetime_ps": 5.2, "percent_of_heat": 2.1}, {"branch": 2, "at": "q = (1/7, 1/13, 1/3)", "equivalent_wavevectors": 8, "frequency_cm-1": 35, "speed_km_per_s": 2.7, "lifetime_ps": 6.7, "percent_of_heat": 2.1}, {"branch": 5, "at": "q = (1/7, 1/13, 1/3)", "equivalent_wavevectors": 8, "frequency_cm-1": 58, "speed_km_per_s": 4.1, "lifetime_ps": 2.8, "percent_of_heat": 2.0}, {"branch": 5, "at": "q = (0, 1/13, 1/3)", "equivalent_wavevectors": 4, "frequency_cm-1": 45, "speed_km_per_s": 4.4, "lifetime_ps": 4.1, "percent_of_heat": 1.9}], "heat_capacity_weighted_anharmonic_linewidth_percent_of_frequency": 7.1, "cubic_forces_at_classical_thermal_displacements_percent_of_harmonic": 27, "four_phonon_percent_of_heat_carrying_phonons_scattering": 12, "tunnelling_percent_of_conductivity": 29}, "structure": {"cell": {"a": 6.154, "b": 3.673, "c": 15.447}, "sites": [["K", "4c", 0.2226, 0.25, 0.2024], ["Sm", "4c", 0.2514, 0.25, 0.9401], ["F", "4c", 0.0045, 0.25, 0.058], ["F", "4c", 0.0913, 0.25, 0.8082], ["F", "4c", 0.1045, 0.25, 0.3669], ["F", "4c", 0.1357, 0.25, 0.5367]], "relaxed_in": "r²SCAN", "starting_structure": "a measured one from the Crystallography Open Database"}, "ground_state": {"method": "r²SCAN", "program": "our DFT code", "energy_above_hull_meV_per_atom": 0, "magnetic_order_without_4f_moments": "none"}, "notes_on_the_results": {"notes": ["The conductivity would be 10% higher without four-phonon scattering, and unchanged in the relaxation-time approximation.", "Our own correction for the longest sound waves, which phono3py's mesh samples poorly, gives 10% of the conductivity.", "The grains' walls are taken to scatter every phonon. The conductivity in grains includes 0.46 W/(m K) of tunnelling, which was calculated again with the walls' scattering added to the modes' widths. The values by axis within one grain include tunnelling.", "Tunnelling isn't calculated again for the mean values without four-phonon scattering and with one isotope of each element, but is held at 0.46 W/(m K).", "By the fitted force constants, the lowest optical mode at Γ is 38 cm⁻¹, moving the atoms mostly along b, with 72% of its kinetic energy on Sm and 28% on F (10% on F4); and the lowest mode of the waves that double the cell, at q = (0, 0, 1/2), is 24 cm⁻¹, moving the atoms mostly along b, with 60% of its kinetic energy on Sm, 28% on F and 11% on K. Under 40 cm⁻¹ the fit can be off by tens of cm⁻¹, and can hide a weak instability. A mode can be low because its atoms are heavy, so these shares needn't show which atom is held most loosely.", "At 600 K its phonons are strongly damped. Heat then also shifts their frequencies, which is left out, and can change the value by a third or more.", "A separate calculation of its harmonic spectrum, by frozen waves, found no imaginary mode at its own wavevectors.", "The remaining notes are on the crystal's structure and ground state.", "Learned potentials relaxed some other structures of this formula and put them higher, and DFT didn't calculate them, so one may still be lower."]}, "run_times": {"this_property": ["Drawing of randomly displaced supercells: 2 s on 4 vCPUs (AMD EPYC).", "Our DFT code, r²SCAN single point, 62 runs: from 8 s (72 atoms, 4 k-points) to 26 s (120 atoms, 4 k-points) on 16 vCPUs (AMD EPYC), summing to 14 min.", "Our DFT code, r²SCAN DFPT permittivity and Born charges with their ground state (24 atoms, 24 k-points): 96 s on 16 vCPUs (AMD EPYC).", "phono3py and FourPhonon, phonon Boltzmann transport with three-phonon scattering and randomly sampled four-phonon processes, after a fit of force constants to given forces (24 atoms, 273 three-phonon q-points): 5.4 min on 16 vCPUs (AMD EPYC).", "Together these used 5.7 vCPU-hours."]}}